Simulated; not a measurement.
{"formula": "K3Mn2O8", "space_group": "C2/m", "property": "magnetic moments under pressure", "method": {"name": "r²SCAN+U (U = 1.7 eV on Mn), from cells of slightly less and more volume with the shape and atoms relaxed, at 0 K", "program": "dft", "known_error": "In our tests of r²SCAN on three strongly magnetic metals, the net moment's fall with pressure was within 12% of the measured one in two of them, but three times too small in YFe₂, and in 29 crystals whose d ln m/d ln V was 1 or more, another meta-GGA found no magnetic order in half, and typically differed by a factor of two in the rest."}, "notes": ["The remaining notes are on the crystal's structure and ground state.", "r²SCAN+U can choose the wrong magnetic order, or give one to a crystal that really has none."], "caution": "The crystal's structure or ground state is in some doubt; see the notes after the results.", "structure": {"cell": {"a": 9.91, "b": 5.726, "c": 7.779, "beta": 114.91}, "sites": [["K", "2a", 0, 0, 0], ["K", "4i", 0.2041, 0, 0.6108], ["Mn", "4i", 0.4084, 0, 0.2231], ["O", "4i", 0.28, 0, 0.3003], ["O", "4i", 0.3316, 0, 0.9948], ["O", "8j", 0.0115, 0.2703, 0.3015]], "relaxed_in": "r²SCAN+U (U = 1.7 eV on Mn)", "starting_structure": "a calculated one from the Materials Project"}, "values": {"log_moment_slope_with_log_volume": 0.12, "hydrostatic_bulk_modulus_GPa": 32.3}, "ground_state": {"method": "r²SCAN+U", "program": "dft", "energy_above_hull_meV_per_atom": 41, "magnetic_order": "ferromagnetic", "kind_of_order_is_decided_in_this_method": false}, "notes_on_the_results": {"notes": ["With 2% less and more volume (steps of 0.02 in ln V), and the shape and atoms relaxed, in the same magnetic order, the pressure changes by +0.68 and −0.61 GPa, which is a bulk modulus of 32.3 GPa. Each 1% of volume changes a by 0.38%, b by 0.38% and c by 0.27%, and the angles too.", "The integral of the spin density's size, which is 0.12 μB per atom, changes by −0.25% when squeezed and by +0.23% when stretched, so d ln m/d ln V is 0.12. The net moment doesn't change.", "The remaining notes are on the crystal's structure and ground state.", "The crystal's structure is within 0.1 Å of space group R-3m.", "The crystal's relaxation began in space group P2_1/m with 26 atoms in the primitive cell, and ended within 0.03 Å of the higher symmetry of space group C2/m.", "The magnetic order is undecided, since the lowest states are too close to rank with confidence.", "The ground state's Fermi level lies about 0.3 eV above a gap of about 1.6 eV, with 1 electron between them for every 13 atoms.", "The crystal comes out as a metal with its U, which suits insulators: a U favours moments, and an order of charges or orbitals that would open a gap can be missed."]}, "run_times": {"this_property": ["r²SCAN+U relaxation in a fixed cell, 7 runs (26 atoms, 240 k-points, spin-polarised): from 59 s (1 step) to 4.2 min (6 steps) on 16 vCPUs, summing to 18 min."]}}